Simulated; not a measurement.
{"formula": "Ti5Pd6Cu", "space_group": "Immm", "property": "orbital make-up of the electronic states", "method": {"name": "r²SCAN, with Löwdin's projections of the states", "program": "our DFT code", "known_error": "In our tests on 61 crystals, our DFT code and VASP agreed within 0.05 eV on a centre and 1 point on a share nine times in ten, but another choice of orbitals often changes a share by 10 to 60% of itself, and typically moves a centre by 0.1 eV, or by 0.3 for an early metal's d and 0.7 for a metal's p."}, "notes": ["Our DFT code projects the states on free atoms' orbitals, made orthogonal by Löwdin's method, and our own script averages over energy, so counts and shares are approximate.", "A shell's centre is the mean energy of the middle 80% of its filled states, over all its element's atoms, and its marks are the means around their 10% and 90% points. Its count includes its share of the bonds, so a formally empty shell has one too.", "Energies are from the Fermi level, and states are counted down to −12 eV, or −17 for Ti 3d. A shell may have gaps between its marks, so its centre is a mean and needn't be a level. Weight in a distant band can pull a mark far out, and the centre too.", "Densities of states are of both spins, and are converged to about 5%, except beside narrow peaks and in dips. Those at the Fermi level are averaged over about 0.1 eV, so beside a steep edge they take in its tail.", "The rest of the states lies in shells that aren't named, such as most elements' outer s, or in no orbital, as between the atoms. Most metals' empty p shells aren't projected on, so their neighbours' counts and shares take in part of that weight.", "The remaining notes are on the crystal's structure and ground state.", "r²SCAN can give a metal moments that are too large, or that the real one lacks, and can choose the wrong order."], "caution": "The crystal's structure or ground state is in some doubt; see the notes after the results.", "values": {"filled_shells": {"Ti 3d": {"electrons_per_atom": 2.8, "centre_eV": -1.98, "lower_mark_eV": -4.9, "upper_mark_eV": -0.3}, "Pd 4d": {"electrons_per_atom": 9.2, "centre_eV": -3.87, "lower_mark_eV": -5.2, "upper_mark_eV": -2.2}, "Cu 3d": {"electrons_per_atom": 9.7, "centre_eV": -2.86, "lower_mark_eV": -4.5, "upper_mark_eV": -1.9}}, "states_at_the_fermi_level_per_eV_per_atom": 0.74, "mean_states_per_eV_per_atom_in_ranges_from_the_fermi_level": {"−1.5 to 0 eV": 0.69, "−0.3 to 0 eV": 0.65, "0 to 0.3 eV": 0.76, "0 to 1.5 eV": 1.07}, "shares_at_the_fermi_level_percent": {"Ti 3d": 66, "Pd 4d": 18, "Cu 3d": 1, "the rest": 14}, "states_at_the_fermi_level_per_eV_per_atom_of_its_element": {"Ti 3d": 1.17, "Pd 4d": 0.27, "Cu 3d": 0.13}}, "structure": {"cell": {"a": 3.974, "b": 7.557, "c": 11.987}, "sites": [["Ti", "2a", 0, 0, 0], ["Ti", "4i", 0, 0, 0.3354], ["Ti", "4j", 0.5, 0, 0.162], ["Pd", "4h", 0, 0.2408, 0.5], ["Pd", "8l", 0, 0.2551, 0.167], ["Cu", "2d", 0.5, 0, 0.5]], "relaxed_in": "r²SCAN", "starting_structure": "a calculated one from the Alexandria database"}, "ground_state": {"method": "r²SCAN", "program": "our DFT code", "energy_above_hull_meV_per_atom": 45, "magnetic_order": "antiferromagnetic", "kind_of_order_is_decided_in_this_method": false}, "notes_on_the_results": {"notes": ["Within 1.5 eV of the Fermi level the density of states, per eV and atom and averaged over about 0.1 eV, is highest (1.38) at +0.70 eV. Within 1.5 eV of the Fermi level it is lowest (0.48) at the lower end of that range.", "The remaining notes are on the crystal's structure and ground state.", "The magnetic order is undecided, since the lowest states are too close to rank with confidence."]}, "run_times": {"this_property": ["Our DFT code, r²SCAN single point with density of states (24 atoms, 135 k-points, 918-point k-mesh for the density of states, spin-polarised): 2.2 min on 16 vCPUs (AMD EPYC)."]}}